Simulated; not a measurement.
{"property": "XPS core-level shifts at a defect", "host": "wurtzite ZnO", "formula": "ZnO", "space_group": "P6_3mc", "defect": "Na on a site of Zn", "symbol": "Na_Zn(-1)", "charge": -1, "series": ["Core-level shifts of the host's atoms around a guest on a site of Zn in wurtzite ZnO"], "method": "Every value is calculated by DFT, and not measured, in the plane-wave PAW program VASP 6.6.1. The cell has 140 sites, on a lattice from r²SCAN in our DFT code, with one mean-value k-point, a cutoff of 410 eV, a finer grid for the density than usual and the PAW files Na_pv, O and Zn. The start is the lowest state of this charge in an earlier search of many sites, shapes and spins, in r²SCAN and HSE06. Its relaxation is in the meta-GGA r²SCAN, as a closed shell. That state's bonds, charges and core levels are used to choose at most three atoms, within 5.5 Å of the defect. On that structure, r²SCAN, the screened hybrid HSE06 and the GGA PBEsol give each one's binding energy as the difference of two total energies (ΔSCF), without and with a whole core hole. Its electron leaves the cell, the valence electrons relax, and the atoms and the other core electrons are held. The hole has no spin, and there is no spin–orbit coupling. Such an energy holds a constant of the PAW file, so only its shift is given, from a reference in the same supercell. Our own code aligns each cell with the perfect one by its far atoms' core levels, and takes out the potential of a charged defect's images, as Kumagai and Oba's point charges (Phys. Rev. B 89, 195205) in the crystal's calculated static permittivity. Bader charges are from critic2, with the smooth valence density summed in the whole density's basins, so they can differ from all-electron ones. The warm-ups start from neutral atoms' density, which in a charged cell draws a harmless warning from VASP's mixer (BRMIX).", "definitions": "A positive shift is to a higher binding energy. It's that between two peaks of one sample, with one Fermi level, in the limit of few defects. A defect that moves the Fermi level also moves all the peaks together, which isn't counted. A charged defect's own potential is counted, with no screening by free carriers or by a nearby defect of the other sign. The initial-state part is from the Kohn–Sham core level in the ground state, and the screening part is the rest, which is negative where the electrons screen the hole better than at the reference. The final state is the one that an SCF with a closed shell reached, and there are no satellites, widths or intensities. Few atoms lie beside a dilute defect, so a shift doesn't show that its peak could be seen. A small v is a vacancy.", "lab_check": "This method missed its lab check, whose mark was a mean miss of 25%. On 36 shifts of a host's atom with one or two known bonds changed, r²SCAN's mean miss was 0.63 eV, or 56% of the measured shifts' mean size (59% in HSE06 and 52% in PBEsol). Of the 34 that were measured at 0.3 eV or more, it gave 33 the right sign and 1 almost no shift, but it gave the smaller shift of Si–H in silicon the wrong sign. All are lines of O, C, Si, Ge or As, so no metal's line was checked, and none was measured at a lone defect in a bulk crystal. They are of the same bond at a surface, at an interface or in a film, where its strain, screening and charge differ. Our shift was too large in 13 of the 14 where our defect was charged (mostly O–H), and too small in 15 of the 22 where it was neutral. On 6 shifts between two forms of a guest, mostly in heavily doped or implanted samples, r²SCAN's mean miss was 2.55 eV (89%), with every sign right. Most of that miss is from two shifts in SiO₂ between forms of opposite charge, which it made about 2.5 times too large.", "known_error": "In our tests in r²SCAN, a cell about twice as large moved 35 shifts at 16 charged defects by a mean 0.02 eV (1.5% of their mean size) and at most 0.08, and 12 shifts at 6 neutral ones by a mean 0.04 eV (6%) and at most 0.15, at a deep defect in silicon. A cutoff of 600 eV with harder PAW files for the light elements moved 20 shifts by a mean 0.01 eV (0.7%). Like atoms' core levels in the perfect cells differ by up to 0.04 eV, and mostly by under 0.01, so a shift of under 0.1 eV means little. Searching 61 defects again, with three times the random moves, found a lower state at 7 of their 183 stable charges (4%).", "notes": ["Na's own line isn't given, as this defect is the reference for Na's other forms in this crystal."], "lines": [{"line": "O 1s", "atom": "O3", "which": "the O whose bonds the defect changes most, or one of several such, which is on or near a site of its own, 2.2 Å from the nearest part of the defect", "neighbours_in_r²SCAN": "3 Zn at 1.91 to 1.92 Å and 1 Na at 2.18 Å", "Bader_charge_in_r²SCAN_e": -1.29, "against": "the line of O in the perfect crystal", "shift_eV": {"r²SCAN": -1.08, "HSE06": -1.12, "PBEsol": -1.05}, "agreement_between_methods": "The three methods agree on the sign. They span 0.07 eV, or 6% of their mean size.", "parts_in_r²SCAN_eV": {"initial_state": -1.23, "screening": 0.15}, "alignment_and_images_included_in_r²SCAN_eV": -0.35, "reference_sites_in_r²SCAN": [{"neighbours": "4 Zn at 1.97 to 1.98 Å", "Bader_charge_e": -1.27}]}, {"line": "Zn 2p", "atom": "Zn14", "which": "of the Zn at and around the defect, the one with the largest initial-state shift, which is on or near a site of its own, 3.2 Å from the nearest part of the defect", "neighbours_in_r²SCAN": "4 O at 1.91 to 1.99 Å", "Bader_charge_in_r²SCAN_e": 1.27, "against": "the line of Zn in the perfect crystal", "shift_eV": {"r²SCAN": -0.53, "HSE06": -0.55, "PBEsol": -0.5}, "agreement_between_methods": "The three methods agree on the sign. They span 0.05 eV, or 9% of their mean size.", "parts_in_r²SCAN_eV": {"initial_state": -0.51, "screening": -0.02}, "alignment_and_images_included_in_r²SCAN_eV": -0.34, "reference_sites_in_r²SCAN": [{"neighbours": "4 O at 1.97 to 1.98 Å", "Bader_charge_e": 1.27}]}], "structure_in_r²SCAN": {"shape": "One Na lies on a 4-fold site of Zn, with 4 O at 2.18 to 2.20 Å.", "largest_force_eV_per_Å": 0.02, "triplet_above_the_closed_shell_at_this_structure_and_k_point_eV": 2.07, "nearest_and_most_shifted_atoms": {"columns": "atom, x, y and z (Å from the defect's middle), Bader charge (e), and initial-state shift (eV; O 1s and Zn 2p) from its own site in the perfect crystal, or for one of the defect's own atoms from its reference", "rows": ["Na1 0.000 0.000 0.000 +0.84 –", "O2 1.784 1.038 -0.686 -1.29 -1.23", "O3 -1.784 1.038 -0.686 -1.29 -1.23", "O4 0.000 -2.063 -0.690 -1.29 -1.22", "O5 0.000 0.001 2.195 -1.29 -1.16", "Zn6 1.626 0.946 -2.598 +1.26 -0.50", "Zn7 -1.626 0.945 -2.598 +1.26 -0.50", "Zn8 0.000 -1.878 -2.604 +1.27 -0.50", "Zn9 0.000 -1.873 2.617 +1.27 -0.48", "Zn10 1.621 0.938 2.619 +1.27 -0.48", "Zn11 -1.621 0.938 2.620 +1.27 -0.48", "O12 0.000 0.003 -3.223 -1.28 -0.35", "Zn13 3.247 0.012 -0.003 +1.27 -0.51", "Zn14 -3.247 0.012 -0.003 +1.27 -0.51", "Zn15 1.615 -2.823 -0.001 +1.27 -0.50", "Zn16 -1.615 -2.823 -0.001 +1.27 -0.50", "Zn17 1.636 2.817 0.003 +1.27 -0.51", "Zn18 -1.636 2.817 0.002 +1.27 -0.51"]}, "primitive_cell_Å": ["3.2354 0.0000 0.0000", "-1.6177 2.8020 0.0000", "0.0000 0.0000 5.2115"], "supercell_matrix": [[2, 4, -1], [1, -3, -1], [-4, -3, -1]], "nearest_image_Å": 12.4}, "run_times": ["r²SCAN relaxation in VASP, with core levels and a triplet's single point (140 atoms): 674 s on 16 vCPUs (AMD EPYC).", "r²SCAN relaxation of the perfect cell in VASP, with core levels (140 atoms): 606 s on 16 vCPUs (AMD EPYC).", "r²SCAN single point in VASP, and its Bader charges in critic2, 2 runs (140 atoms): 365 to 525 s each on 16 vCPUs (AMD EPYC).", "r²SCAN single points without a core hole and with each, in VASP, from a semilocal warm-up, 3 runs (140 atoms): 648 to 1,410 s each on 16 vCPUs (AMD EPYC).", "HSE06 single point without a core hole, in VASP, from a semilocal warm-up, 2 runs (140 atoms): 999 to 1,185 s each on 16 vCPUs (Intel Xeon).", "HSE06 single point with a core hole, in VASP, from a semilocal warm-up, 4 runs (140 atoms): 1,057 to 1,996 s each on 16 vCPUs (AMD EPYC, Intel Xeon).", "PBEsol single points without a core hole and with each, in VASP, from a semilocal warm-up, 3 runs (140 atoms): 491 to 560 s each on 16 vCPUs (AMD EPYC).", "PBEsol single point without a core hole, in VASP, from a semilocal warm-up (140 atoms): 241 s on 16 vCPUs (AMD EPYC)."]}